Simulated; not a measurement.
{"formula": "Ba2MnS3", "space_group": "Pnma", "property": "magnetic ordering temperature, exchange couplings and magnons", "method": {"name": "r²SCAN linear response, with a classical Monte Carlo", "program": "The DFT code and UppASD 6.0.2"}, "notes": ["The spins are turned slightly, with all the electrons free to relax, and the energy is mapped on E = −Σ J e·e over pairs of unit vectors, so a positive J favours parallel spins.", "The Curie–Weiss temperature is much rougher than an ordering temperature, and can have the wrong sign where couplings compete.", "A coupling's neighbours are the number of such pairs that an atom of its first site has, on average.", "With the same couplings, quantum spins S would have mean-field and Curie–Weiss temperatures (S + 1)/S times as large as these classical ones.", "An element's sites are numbered as they come in the structure.", "The remaining notes are on the crystal's structure and ground state.", "Without a U, the gap in r²SCAN+rVV10 of a compound with moments on an open d shell can be several times too narrow.", "r²SCAN+rVV10 can choose the wrong magnetic order, or give one to a crystal that really has none."], "caution": "Some of these results are doubtful; see the notes after them.", "structure": {"cell": {"a": 8.795, "b": 4.296, "c": 17.054}, "sites": [["Ba", "4c", 0.0817, 0.25, 0.2131], ["Ba", "4c", 0.2414, 0.25, 0.9556], ["Mn", "4c", 0.1267, 0.25, 0.6326], ["S", "4c", -0.0054, 0.25, 0.399], ["S", "4c", 0.1805, 0.25, 0.7708], ["S", "4c", 0.3718, 0.25, 0.5722]], "relaxed_in": "r²SCAN+rVV10", "starting_structure": "a measured one from the Crystallography Open Database"}, "values": {"neel_temperature_K": 25, "mean_field_temperature_K": 177, "curie_weiss_temperature_K": -213, "model_keeps_the_order": true, "magnon_bandwidth_meV": 20, "mean_spins_with_what_they_induce_μB": {"Mn": 4.93}, "chief_couplings": [{"pair": "Mn–Mn", "distance_Å": 4.3, "neighbours": 2, "spins": "opposed", "J_meV": -22.3}, {"pair": "Mn–Mn", "distance_Å": 5.48, "neighbours": 2, "spins": "half opposed", "J_meV": -2.3}, {"pair": "Mn–Mn", "distance_Å": 7.34, "neighbours": 4, "spins": "opposed", "J_meV": -0.4}, {"pair": "Mn–Mn", "distance_Å": 8.26, "neighbours": 2, "spins": "half opposed", "J_meV": -1.1}]}, "measured": ["The measured magnetic order is antiferromagnetic, doubling the 4.34 Å axis, at 4 K, by neutron diffraction, on a single crystal (Moore et al., 2024).", "The measured Néel temperature is 21.1 K, the upper of two magnetic transitions, from susceptibility and heat capacity, on a single crystal (Moore et al., 2024).", "A real order can be non-collinear, or repeat over a longer distance than any of the few arrangements that are calculated.", "Measured: Curie-Weiss temperature -210 K (K2AgI3 type, Curie-Weiss fit above 300 K, magnetic susceptibility)."], "ground_state": {"method": "r²SCAN+rVV10", "program": "dft", "energy_above_hull_meV_per_atom": 0, "magnetic_order": "antiferromagnetic"}, "notes_on_the_results": {"notes": ["In this calculation it is an insulator. The moments on S2 (0.11 μB) and S3 (0.11 μB) count as induced, and not as spins. Induced moments are by Hirshfeld's partitioning.", "All of one atom's couplings add up to: Mn +45.6 meV. In such a sum each counts as positive where it favours this order. The model fades them out between 7 and 14 Å, and each sum is of the faded ones, though the chief couplings are given whole. In the model, parallel spins lie 50 meV per spin above this order, with the structure held.", "This order isn't quite stable in the model, but cooling it in UppASD finds nothing that is lower by a thousandth of its energy.", "In one direction its order has next to no stiffness, since its layers or chains are hardly coupled or since couplings cancel, and a lone layer or chain of such spins never quite orders. So the Monte Carlo's figure is only an estimate: the temperature at which the order spreads across the finite sample that was simulated, or across one of its layers. Whether and where the real crystal orders would depend on its anisotropy and on quantum fluctuations, which are left out.", "The magnons are from linear spin-wave theory without anisotropy, and the long waves depend too much on distant couplings to be settled.", "The response is on a k-mesh of 18 points, with a smearing of 0.05 eV.", "For Cr, Mn, Fe and Ni, r²SCAN's couplings are usually too strong (judging by Alaei et al., arXiv:2504.15764). Classical spins order too low, which partly hides that in the temperature."]}, "run_times": {"this_property": ["r²SCAN single point (48 atoms, 18 k-points, spin-polarised, light settings): 57 s on 16 vCPUs (AMD EPYC).", "r²SCAN single point with exchange couplings (48 atoms, 18 k-points, spin-polarised): 15 min on 16 vCPUs (Intel Xeon).", "UppASD, classical Heisenberg Monte Carlo temperature scan with the model's ground state and spin waves (8 spins and 272 couplings per cell, supercells of some thousands of spins): 2.4 min on 2 vCPUs (AMD EPYC).", "UppASD, classical Heisenberg Monte Carlo temperature scan with the model's ground state and spin waves, repeated with runs 16 times as long (8 spins and 272 couplings per cell, supercells of some thousands of spins): 8.6 min on 4 vCPUs (AMD EPYC).", "Together these used 4.9 vCPU-hours."]}}